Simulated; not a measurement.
{"series": "Ru(C2H5)Cp(CO)2* → Ru(C2H5)(CO)2* + (Cp)* (Cp is cyclopentadienyl, C5H5) on Ru(0001)", "what_changes": "the layer that covers the face", "about": "These values are gathered from the members' own records, and the series may have further members that aren't given here. A pair of members is compared in the methods that have both. The methods disagree on it if two put it in opposite orders, each by more than any stated margin, and it's otherwise too close to tell if one is within that margin. Signs are counted likewise. A percentage is null where the mean size is within the margin. Agreement between methods doesn't show that they're right.", "quantities": [{"quantity": "the top above the free molecule, in eV", "methods_and_checks": ["Plane-wave PAW DFT. rev-vdW-DF2 made the structures and vibrations, from starts that learned potentials proposed, and r²SCAN+rVV10, optB88-vdW and RPBE are single points on those structures. optB88-vdW is close kin to rev-vdW-DF2, so their agreement shows little. RPBE has no dispersion, so it binds large fragments too weakly, to the slab and to each other. A star marks what is adsorbed. Energies are electronic, with no zero-point energy unless they say so. PET-MAD ran with D3 dispersion. A covered cell keeps its whole layer, and no barrier to getting through that is counted. Against 15 barriers of small molecules on Ru, Rh, Ir and NiAl, derived from measurements (three are those of functionals that match molecular beams, one of them RPBE), the mean absolute error was 0.41 eV (46% of the mean size) in rev-vdW-DF2, 0.50 (55%) in r²SCAN+rVV10, 0.35 (39%) in optB88-vdW and 0.16 (18%) in RPBE. On average rev-vdW-DF2 put the 7 from the gas 0.56 eV (77%) too low, the 5 splittings on the surface 0.29 eV (31%) too low and the 3 recombinations 0.28 eV (22%) too high. In rev-vdW-DF2, 29 differences between them of over 0.2 eV (0.87 on average) were 58% off, and 86% had the right sign. So rev-vdW-DF2 missed our pass mark (0.2 eV and 25%, with differences under 50% off and 85% right in sign). RPBE met it. Trends between faces are barely tested. No measured case had a halogen, a precursor or a large ligand, or was on Mo or a silicide. That check is of clean faces. Among spectators only two values were checked, water's binding among O on Ru and CO's barrier to burning among O on Rh (with 0.44 of a layer, against the measured 0.5), and the mean absolute error was 0.18 eV (20% of the mean size) in rev-vdW-DF2, 0.33 (37%) in r²SCAN+rVV10, 0.18 (21%) in optB88-vdW and 0.27 (30%) in RPBE. These are too few for a pass."], "members": [{"member": "none", "note": "The reactants are still whole on both sides of this saddle, so it only changes how they're bound.", "rev-vdW-DF2": -2.25, "r²SCAN+rVV10": -2.71, "optB88-vdW": -2.11, "RPBE": 0.33}, {"member": "(Cp)*, 2 in the cell, or 1.3 a nm² (Cp is cyclopentadienyl, C5H5)", "note": "On the lowest proposed path DFT found no saddle, and its products relaxed straight back to the reactants. The path may rise further, so the barrier is a lower bound for it.", "rev-vdW-DF2": -2.56, "r²SCAN+rVV10": -3.09, "optB88-vdW": -2.42, "RPBE": 0.57}, {"member": "(Cp)*, 3 in the cell, or 1.9 a nm² (Cp is cyclopentadienyl, C5H5)", "note": "The reactants are still whole on both sides of this saddle, so it only changes how they're bound.", "rev-vdW-DF2": -1.91, "r²SCAN+rVV10": -2.44, "optB88-vdW": -1.74, "RPBE": 1.44}, {"member": "NH*, 6 in the cell, or 3.8 a nm²", "note": "The reactants are still whole on both sides of this saddle, so it only changes how they're bound. ", "rev-vdW-DF2": -1.74, "r²SCAN+rVV10": -2.15, "optB88-vdW": -1.54, "RPBE": 0.93}, {"member": "C2H5*, 8 in the cell, or 5.0 a nm²", "note": "On the lowest proposed path DFT couldn't converge this step's saddle, so the barrier is only an estimate, which may be too high or too low. Its own record lists doubts. ", "r²SCAN+rVV10": 0.54, "optB88-vdW": 0.51, "RPBE": 3.69}, {"member": "O*, 8 in the cell, or 5.0 a nm²", "note": "The reactants are still whole on both sides of this saddle, so it only changes how they're bound. Its own record lists doubts.", "rev-vdW-DF2": -1.2, "r²SCAN+rVV10": -1.57, "optB88-vdW": -1.02, "RPBE": 1.47}, {"member": "CO*, 12 in the cell, or 7.5 a nm²", "note": "The reactants are still whole on both sides of this saddle, so it only changes how they're bound.", "rev-vdW-DF2": -0.81, "r²SCAN+rVV10": -1.42, "optB88-vdW": -0.44, "RPBE": 3.94}, {"member": "H*, 12 in the cell, or 7.5 a nm²", "note": "The reactants are still whole on both sides of this saddle, so it only changes how they're bound.", "rev-vdW-DF2": -2.05, "r²SCAN+rVV10": -2.5, "optB88-vdW": -1.89, "RPBE": 0.65}, {"member": "NH*, 12 in the cell, or 7.5 a nm²", "note": "Its own record lists doubts. ", "rev-vdW-DF2": -0.08, "r²SCAN+rVV10": -0.42, "optB88-vdW": -0.1, "RPBE": 2.24}, {"member": "H*, 16 in the cell, or 10.1 a nm²", "note": "The reactants are still whole on both sides of this saddle, so it only changes how they're bound. Its own record lists doubts.", "r²SCAN+rVV10": -1.49, "optB88-vdW": -0.99, "RPBE": 1.51}]}]}